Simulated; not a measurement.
{"formula": "La3Ir2Sn7", "space_group": "Cmmm", "property": "optical response and colour of a metal", "method": {"name": "r²SCAN", "program": "dft", "known_error": "In our tests on 21 metals, its reflectance near 633 nm missed the measured one by 4 percentage points in the median, but by 19 to 28 in copper, TiN and AuAl₂, and in an earlier test by 38 in VN."}, "notes": ["The spectrum is that of independent particles, without local fields or spin–orbit coupling. The free electrons' damping isn't calculated, but taken as 0.1 eV. The transitions between bands are smeared by 0.1 eV, and their lifetimes, which would smooth peaks and dips, are left out.", "A reflectance is a flat surface's at normal incidence, and the colour is that of its mirror reflection in daylight. They and ε are means over polarisations. The film is free-standing and has that mean ε, and the sunlight is AM1.5G. The sphere is far smaller than the wavelength, and a value for a range is a mean over photon energy.", "r²SCAN misplaces the f levels of La, so the transitions from or to them are unreliable.", "The lowest plasmon is taken as the first energy at which ε₁ rises through zero with an ε₂ under 2, or under 5 if that zero is sharp. The strongest peak of energy loss can lie far higher. Over 8 eV ε₁ often grazes zero, so the plasmon can be many eV wide, and another zero could have counted. Its energy hasn't been tested against measurement."], "structure": {"cell": {"a": 4.703, "b": 28.216, "c": 4.663}, "sites": [["La", "2a", 0, 0, 0], ["La", "4j", 0, 0.3182, 0.5], ["Ir", "4i", 0, 0.1293, 0], ["Sn", "2c", 0.5, 0, 0.5], ["Sn", "4i", 0, 0.2205, 0], ["Sn", "4i", 0, 0.413, 0], ["Sn", "4j", 0, 0.0862, 0.5]], "relaxed_in": "r²SCAN", "starting_structure": "a guess, made by putting other elements into another crystal's structure, and relaxing or resizing it with learned potentials"}, "values": {"unscreened_plasma_energy_of_free_electrons_eV": 3.44, "least_unscreened_plasma_energy_over_polarisations_eV": 2.21, "polarisation_of_plasmon_and_onset": "along a", "lowest_plasmon_eV": 13.29, "interband_onset_eV": null, "reflectance_percent": {"450 nm": 49, "550 nm": 55, "633 nm": 55, "650 nm": 54}, "permittivity_at_633_nm": {"ε1": 3.2, "ε2": 24}, "interband_ε2": {"0.5 eV": 46, "0.75 eV": 28, "1 eV": 23, "1.25 eV": 24, "1.5 eV": 24, "2 eV": 25, "3 eV": 15, "5 eV": 9.7}, "colour_CIELAB": {"L*": 79, "a*": 0, "b*": 5, "C*": 5}, "sunlight_absorbed_by_an_opaque_piece_percent": 44, "daylight_through_a_10_nm_film_percent": 22, "width_of_hyperbolic_range_eV": 0.0, "absorption_of_a_small_sphere_in_water_um2_per_um3": {"400 to 700 nm": 14, "700 to 1350 nm": 5.6}, "mean_interband_ε2_from_800_to_2500_nm": 27}, "ground_state": {"method": "r²SCAN", "program": "dft", "energy_above_hull_meV_per_atom": 21, "magnetic_order": "none"}, "notes_on_the_results": {"notes": ["The free electrons' plasma energy is 3.44 eV (4.0 along a, 2.2 along b and 3.8 along c). The plasmon is given for light polarised along a, where the crystal conducts best. That polarisation's ε₁ first rises through zero at 1.36 eV, but with an ε₂ of 18 that is too damped to count as a plasmon. The lowest zero that is sharp, or has little loss, is the plasmon at 13.29 eV.", "For light polarised along a, the ε₂ of the transitions between bands is already over 1 at 0.3 eV, the lowest energy that is looked at, so no onset is given. A clear window, in which it stays under 1 just above the plasmon, is looked for only where the plasmon lies under 5 eV.", "At 633 nm, depending on the polarisation, it reflects 54% along a, 60% along b and 50% along c, a contrast of 10 points.", "The absorption of a small sphere of it in water has no strong, clear peak between 0.5 and 5 eV, but rises to 53 μm² per μm³ by 5 eV. The sphere's plasmon needs ε₁ near −3.5 and a small ε₂.", "From 0.58 eV to 1.37 eV, ε₁ is negative for one polarisation and positive for another, and that is the widest of several such stretches. But to count as hyperbolic it has to be larger in size than ε₂ in both, and no such range is 0.05 eV wide. Within that stretch it comes nearest at 0.96 eV, where ε is −12 + 28i along a, 14 + 27i along b and −8.1 + 23i along c."]}, "run_times": {"this_property": ["r²SCAN single point with independent-particle optics (12 atoms, 196 k-points, 216 bands, k·p interpolation between the k-points): 4.5 min on 4 vCPUs (AMD EPYC)."]}}